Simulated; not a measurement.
{"formula": "Li4Nb3V3Sb2O16", "space_group": "Cm", "property": "Bader charges", "method": {"name": "r²SCAN+U (U = 1 eV on V), with Bader's analysis of the density", "program": "our DFT code", "known_error": "In our tests on over 100 crystals, our DFT code's and VASP's mean charges of an element differed by 0.01 e in the median, and by about 0.3 e at most, in perchlorates, where our DFT code's match a calculation with all the electrons."}, "notes": ["Sites are numbered by element in the order of the structure's list, and are given only where an element's atoms differ by 0.05 e or more.", "A Bader charge is not an oxidation state: in a salt it's usually smaller, and in an alloy it also counts how the atoms share the space.", "Our own script averages the atoms' charges, and gives any maximum of the density on a bond between two like atoms of a non-metal or metalloid to those atoms.", "The values leave out spin–orbit coupling.", "The remaining notes are on the crystal's structure and ground state.", "In our tests on oxides, the gap in r²SCAN with a U missed measured ones by 0.5 eV on average, and was about as often too wide as too narrow.", "r²SCAN+U can choose the wrong magnetic order, or give one to a crystal that really has none."], "caution": "The crystal's structure or ground state is in some doubt; see the notes after the results.", "structure": {"cell": {"a": 10.395, "b": 6.008, "c": 10.673, "beta": 90.88}, "sites": [["Li", "2a", 0, 0, 0], ["Li", "2a", 0.0014, 0, 0.498], ["Li", "2a", 0.3343, 0, 0.0902], ["Li", "2a", 0.6634, 0, 0.606], ["Nb", "2a", 0.1767, 0, 0.7658], ["Nb", "4b", 0.0974, 0.2666, 0.2692], ["V", "2a", 0.8311, 0, 0.2794], ["V", "4b", 0.4189, 0.2407, 0.7766], ["Sb", "2a", 0.3451, 0, 0.4759], ["Sb", "2a", 0.6733, 0, 0.9706], ["O", "2a", 0.0036, 0, 0.1814], ["O", "2a", 0.0069, 0, 0.6787], ["O", "2a", 0.1618, 0, 0.3866], ["O", "2a", 0.3257, 0, 0.8852], ["O", "2a", 0.4918, 0, 0.6827], ["O", "2a", 0.5059, 0, 0.1655], ["O", "2a", 0.6658, 0, 0.3957], ["O", "2a", 0.8454, 0, 0.8808], ["O", "4b", 0.0799, 0.233, 0.886], ["O", "4b", 0.2434, 0.2459, 0.1705], ["O", "4b", 0.2523, 0.239, 0.6772], ["O", "4b", 0.4292, 0.2573, 0.3859]], "relaxed_in": "r²SCAN+U (U = 1 eV on V)", "starting_structure": "a calculated one from the Materials Project"}, "values": {"mean_charges_e": {"Li": 0.91, "Nb": 2.61, "V": 1.82, "Sb": 2.0, "O": -1.31}, "charges_of_unlike_sites_e": {"Nb1": 2.78, "Nb2": 2.52, "V1": 1.63, "V2": 1.92, "O1": -1.35, "O2": -1.33, "O3": -1.35, "O4": -1.31, "O5": -1.28, "O6": -1.26, "O7": -1.31, "O8": -1.35, "O9": -1.35, "O10": -1.24, "O11": -1.24, "O12": -1.37}, "mean_basin_volumes_Å3": {"Li": 3.4, "Nb": 9.5, "V": 8.4, "Sb": 17.1, "O": 14.5}}, "ground_state": {"method": "r²SCAN+U", "program": "our DFT code", "energy_above_hull_meV_per_atom": 134, "magnetic_order": "ferrimagnetic", "kind_of_order_is_decided_in_this_method": false}, "notes_on_the_results": {"notes": ["The remaining notes are on the crystal's structure and ground state.", "Started from a learned potential's guess instead, DFT relaxes the crystal into another form, with space group Cm and 12.16 Å³ per atom, which is 9 meV per atom lower, and which the energy above the hull doesn't count.", "The magnetic order is undecided, since most of the net moment is that of V spins, alone or in chains or layers, on which the other spins' couplings largely cancel, and no order was obtained that differs only in that these alternate."]}, "run_times": {"this_property": ["Our DFT code, r²SCAN+U single point with Bader charges (28 atoms, 108 k-points, spin-polarised): 74 s on 16 vCPUs (AMD EPYC)."]}}